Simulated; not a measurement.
{"formula": "NaMn2Cl5", "space_group": "Cmcm", "property": "relaxed structure and formation energy", "method": {"name": "r²SCAN+U+rVV10 (U = 1.7 eV on Mn)", "program": "dft", "known_error": "On oxides and halides with a U in our tests, it missed measured formation enthalpies by 0.03 eV per atom and volumes by 2% on average. Its competing phases and elements may have used any of our builds. Put on one zero, their energies agreed within 0.13 meV per atom in nine of ten, but about one magnetic run in fifty ended in another state."}, "notes": ["A learned potential took the relaxation's first steps, and DFT finished it. No distortion of lower symmetry was looked for, except any that an order of spins or orbitals brings, so the crystal may be unstable against one.", "The hull is built from a list of measured and predicted phases of these elements, in the same method. Most of those were relaxed by a learned potential and then loosely by DFT, which in a few left the potential's cell as it was.", "The energies of the metals with a U, and of O₂, F₂ and Cl₂, each have a shift that is fitted to measured formation enthalpies.", "A label such as Cl1 counts that element's sites, in the structure's order.", "The formation energy is relative to bcc Na, Mn's fitted energy and Cl₂'s fitted energy.", "Our list of phases has no other structure of this formula, so none was compared.", "Its gap is called direct or indirect in the zone of the magnetic cell, which is twice as large as the crystal's primitive cell and folds its bands.", "In our tests on five chlorides and bromides, the gap in r²SCAN with a U was up to 1.5 eV too narrow.", "r²SCAN+U+rVV10 can choose the wrong magnetic order, or give one to a crystal that really has none."], "structure": {"cell": {"a": 4.178, "b": 13.818, "c": 15.651}, "sites": [["Na", "4c", 0, 0.0723, 0.25], ["Mn", "8f", 0, 0.2152, 0.6033], ["Cl", "4c", 0, 0.7054, 0.25], ["Cl", "8f", 0, 0.0521, 0.6229], ["Cl", "8f", 0, 0.1966, 0.0706]], "relaxed_in": "r²SCAN+U+rVV10 (U = 1.7 eV on Mn)", "before_relaxation": {"source": "a calculated one from the Alexandria database", "space_group": "Cmcm", "cell": {"a": 4.314, "b": 13.959, "c": 15.735}, "sites": [["Na", "4c", 0, 0.0714, 0.25], ["Mn", "8f", 0, 0.2164, 0.6045], ["Cl", "4c", 0, 0.7028, 0.25], ["Cl", "8f", 0, 0.056, 0.6228], ["Cl", "8f", 0, 0.2043, 0.0722]]}}, "values": {"formation_energy_eV_per_atom": -1.608, "energy_above_hull_meV_per_atom": 143, "band_gap_eV": 4.65, "gap_is_direct": false, "least_direct_gap_eV": 4.67, "density_g_per_cm3": 2.28, "volume_Å3_per_atom": 28.23, "magnetic_order": "antiferromagnetic", "kind_of_order_is_decided_in_this_method": true, "net_moment_μB_per_formula_unit": 0.0, "dimensions_of_bonding": 3, "is_polar": false, "nearest_neighbours_Å": {"Mn–Cl": 2.27, "Na–Cl": 2.63}, "neighbours": {"Na": "6 Cl (2 at 2.63, 2 at 2.78 and 2 at 3.29 Å)", "Mn": "5 Cl at 2.27 to 2.73 Å [MnCl₅ trigonal bipyramid]", "Cl1": "2 Mn at 2.55 Å and 2 Na at 2.78 Å", "Cl2": "1 Mn at 2.27 Å and 1 Na at 2.63 Å", "Cl3": "3 Mn (2 at 2.47 and 1 at 2.73 Å) and 1 Na at 3.29 Å"}, "shortest_distances_of_other_pairs_Å": {"Mn–Mn": 3.97}, "lowest_mixture_of_other_formulas": [{"formula": "MnCl2", "space_group": "R-3m", "share_of_atoms": 0.688, "formation_energy_eV_per_atom": -1.635, "structure_is_from": "the Materials Project"}, {"formula": "Na6MnCl8", "space_group": "Fm-3m", "share_of_atoms": 0.312, "formation_energy_eV_per_atom": -2.003, "structure_is_from": "the Materials Project"}], "energy_above_that_mixture_meV_per_atom": 143}, "notes_on_the_results": {"notes": ["Through its 6 Cl, Na shares edges with 4 Mn, and corners with 2 Na (Na–Cl–Na 97°) and 4 Mn. Through its 5 Cl, Mn shares edges with 2 Na and 2 Mn, and corners with 2 Na and 3 Mn (Mn–Cl–Mn 115 to 129°).", "Occupations of the d shells' natural orbitals, out of 1 for each spin, with U = 1.7 eV on Mn: Mn, majority 1.00 × 3, 0.99 × 2 and minority 0.09, 0.07 × 2, 0.04, 0.02."]}, "run_times": {"relaxation_and_ground_state": ["The learned potential PET-OMat, first guess at the structure, which DFT may not use (16 atoms): 7 s on 4 vCPUs (AMD EPYC).", "r²SCAN+U+rVV10 single point, 6 runs (16 atoms, spin-polarised): from 9 s (24 k-points, light settings) to 14 s (24 k-points) on 4 vCPUs (AMD EPYC), summing to 64 s.", "r²SCAN+U+rVV10 single point, 12 runs (spin-polarised): from 5 s (32 atoms, 12 k-points, light settings) to 37 s (32 atoms, 48 k-points) on 16 vCPUs, summing to 2.6 min.", "r²SCAN+U+rVV10 relaxation (16 atoms, 24 k-points, spin-polarised, 6 steps): 20 s on 16 vCPUs (Intel Xeon).", "r²SCAN+U+rVV10 single point with band energies, 2 runs (32 atoms, 48 k-points, spin-polarised): 42 s (bands at 49 k-points) and 74 s (bands at 29 k-points) on 16 vCPUs.", "Together these used 83 vCPU-minutes."]}}